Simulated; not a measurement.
{"formula": "PaGeMoO6", "space_group": "P-31c", "property": "effective masses", "method": {"name": "r²SCAN+U without spin–orbit coupling or phonons, as the bare bands' conductivity masses, averaged over each edge's carriers at 300 K", "program": "Our DFT code and BoltzTraP2 26.3.1"}, "notes": ["A carrier's mass is the harmonic mean over directions.", "The distance to the next band is the least at one k-point, among the states within 0.1 eV of the edge.", "The masses are averaged over magnetic domains.", "The moments are held in their order, which a real crystal may have lost at 300 K. Another order, even of nearly the same energy, can halve or double a heavy mass.", "Values are capped at 50 mₑ. A heavier mass is only rough, and the interpolation's noise can make it far too light.", "These masses can depend strongly on the U, and with the same U two codes differed by a quarter in one of our tests. Real carriers in such a crystal may hop as small polarons, which are left out.", "In reality an actinide's 5f bands are much changed by spin–orbit coupling and by correlation, which are left out, so the figures for any edge that is made of them are only a rough guide.", "The remaining notes are on the crystal's structure and ground state.", "Few compounds of Pa have been made, so a missing competing phase is likelier than usual.", "In r²SCAN+U, our DFT code puts Mo₂O₃, of which our lists have no measured sample, 0.2 eV per Mo below a mixture of Mo and MoO₂, with the metal at its fitted energy. VASP, whose U acts on other orbitals, puts it 0.1 eV above. So the energy of a reaction in which trivalent Mo changes its valence is unsure by a few tenths of an eV per Mo, which can bear on the energy above the hull.", "The gap in r²SCAN+U may be too narrow, but a U on Mo or W can also open a gap in a crystal that is really a metal.", "r²SCAN+U can choose the wrong magnetic order, or give one to a crystal that really has none."], "caution": "Some of these results are doubtful; see the notes after them.", "structure": {"cell": {"a": 5.336, "c": 8.78}, "sites": [["Pa", "2c", "1/3", "2/3", 0.25], ["Ge", "2d", "2/3", "1/3", 0.25], ["Mo", "2b", 0, 0, 0], ["O", "12i", 0.0393, 0.3623, 0.6308]], "relaxed_in": "r²SCAN+U (U = 2.7 eV on Mo)", "starting_structure": "a calculated one from the Alexandria database"}, "values": {"electron_mass_mₑ": "over 50", "electron_masses_by_direction_mₑ": {"in the ab plane": 37, "along c": "over 50"}, "electron_density_of_states_mass_mₑ": 24, "effective_density_of_conduction_states_at_300_K_per_cm3": 2.9e+21, "distance_to_the_next_conduction_band_of_its_spin_eV": 0.0, "hole_mass_mₑ": 5.7, "hole_masses_by_direction_mₑ": {"in the ab plane": 4.8, "along c": 9.3}, "hole_density_of_states_mass_mₑ": 4.8, "effective_density_of_valence_states_at_300_K_per_cm3": 2.7e+20, "distance_to_the_next_valence_band_of_its_spin_eV": 0.0}, "ground_state": {"method": "r²SCAN+U", "program": "our DFT code", "energy_above_hull_meV_per_atom": 147, "magnetic_order": "antiferromagnetic"}, "notes_on_the_results": {"notes": ["Electrons: 37.2 mₑ in the ab plane and 180 along c, with a harmonic mean of 51. Their density-of-states mass, with all bands and valleys, is 23.8 mₑ. At the edge's own wavevector, the next band of its spin lies 0.03 eV higher. Among the states within 0.1 eV of the edge, that vertical distance falls to zero.", "The magnetic cell is twice as large as the crystal's primitive cell. That folds the bands, so the next band can be the same one, brought from another wavevector."], "on_the_method": {"known_error": "We have no test on magnets or on bands as narrow as its electrons' and holes', whose masses depend strongly on the functional and the U, and whose real carriers often hop as small polarons."}}, "run_times": {"this_property": ["Our DFT code, r²SCAN+U single point with band energies, 7 runs (36 atoms, 96 k-points, spin-polarised): from 78 s (bands at 46 k-points) to 6.6 min (bands at 160 k-points) on 16 vCPUs, summing to 26 min.", "BoltzTraP2, band interpolation and Boltzmann transport (36 atoms, 32 bands, 256 irreducible k-points): 9 s on 4 vCPUs (AMD EPYC).", "Together these used 7.0 vCPU-hours."]}}